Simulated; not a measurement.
{"formula": "Sc2WRu3", "space_group": "Cmmm", "property": "orbital make-up of the electronic states", "method": {"name": "r²SCAN, with Löwdin's projections of the states", "program": "our DFT code", "known_error": "In our tests on 61 crystals, our DFT code and VASP agreed within 0.05 eV on a centre and 1 point on a share nine times in ten, but another choice of orbitals often changes a share by 10 to 60% of itself, and typically moves a centre by 0.1 eV, or by 0.3 for an early metal's d and 0.7 for a metal's p."}, "notes": ["Our DFT code projects the states on free atoms' orbitals, made orthogonal by Löwdin's method, and our own script averages over energy, so counts and shares are approximate.", "A shell's centre is the mean energy of the middle 80% of its filled states, over all its element's atoms, and its marks are the means around their 10% and 90% points. Its count includes its share of the bonds, so a formally empty shell has one too.", "Energies are from the Fermi level, and states are counted down to −12 eV, or −17 for Sc 3d and W 5d. A shell may have gaps between its marks, so its centre is a mean and needn't be a level. Weight in a distant band can pull a mark far out, and the centre too.", "Densities of states are of both spins, and are converged to about 5%, except beside narrow peaks and in dips. Those at the Fermi level are averaged over about 0.1 eV, so beside a steep edge they take in its tail.", "The rest of the states lies in shells that aren't named, such as most elements' outer s, or in no orbital, as between the atoms. Most metals' empty p shells aren't projected on, so their neighbours' counts and shares take in part of that weight.", "The d shell of Sc is wide enough to take in part of the neighbours' states, so its weight in the filled states and at the Fermi level can be too high.", "These states are calculated without spin–orbit coupling, which would split W 5d."], "caution": "The crystal's structure or ground state is in some doubt; see the notes after the results.", "values": {"filled_shells": {"Sc 3d": {"electrons_per_atom": 1.8, "centre_eV": -2.53, "lower_mark_eV": -4.4, "upper_mark_eV": -1.0}, "W 5d": {"electrons_per_atom": 4.7, "centre_eV": -3.65, "lower_mark_eV": -5.1, "upper_mark_eV": -1.2}, "Ru 4d": {"electrons_per_atom": 7.4, "centre_eV": -2.83, "lower_mark_eV": -4.6, "upper_mark_eV": -1.4}}, "states_at_the_fermi_level_per_eV_per_atom": 0.26, "mean_states_per_eV_per_atom_in_ranges_from_the_fermi_level": {"−1.5 to 0 eV": 0.58, "−0.3 to 0 eV": 0.25, "0 to 0.3 eV": 0.29, "0 to 1.5 eV": 0.92}, "shares_at_the_fermi_level_percent": {"Ru 4d": 35, "W 5d": 30, "Sc 3d": 15, "the rest": 20}, "states_at_the_fermi_level_per_eV_per_atom_of_its_element": {"Sc 3d": 0.12, "W 5d": 0.46, "Ru 4d": 0.18}}, "structure": {"cell": {"a": 4.502, "b": 13.403, "c": 3.134}, "sites": [["Sc", "4i", 0, 0.3329, 0], ["W", "2a", 0, 0, 0], ["Ru", "2c", 0.5, 0, 0.5], ["Ru", "4j", 0, 0.1571, 0.5]], "relaxed_in": "r²SCAN", "starting_structure": "a calculated one from the Alexandria database"}, "ground_state": {"method": "r²SCAN", "program": "our DFT code", "energy_above_hull_meV_per_atom": 15, "magnetic_order": "none"}, "notes_on_the_results": {"notes": ["Within 1.5 eV of the Fermi level the density of states, per eV and atom and averaged over about 0.1 eV, is highest (1.40) at +0.90 eV. Within 1.5 eV of the Fermi level it is lowest (0.25) at −0.05 eV.", "The remaining notes are on the crystal's structure and ground state.", "Another structure of this formula, one built by analogy with a form of PaSc₂Ru₃, in space group P-3m1, lies 9 meV per atom below the crystal."]}, "run_times": {"this_property": ["Our DFT code, r²SCAN single point with density of states (6 atoms, 704 k-points, 4,725-point k-mesh for the density of states): 21 s on 16 vCPUs (AMD EPYC)."]}}